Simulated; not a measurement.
{"formula": "Ba2Ca(PO4)2", "space_group": "C2/m", "property": "elastic stiffness", "method": {"name": "r²SCAN, from the stresses under strains of about 1% with the atoms relaxed, at 0 K", "program": "dft", "known_error": "In our tests of r²SCAN on semiconductors and insulators without moments, the bulk modulus was typically 6% from the measured one (167 crystals), and the shear modulus 4%, mostly too high (57)."}, "notes": ["The constants are the independent ones, in Voigt's notation, with x along a and y in the plane of a and b.", "The remaining notes are on the crystal's structure and ground state.", "The gap in r²SCAN is typically 20 to 30% too narrow, by our tests."], "structure": {"cell": {"a": 12.39, "b": 5.45, "c": 6.821, "beta": 104.79}, "sites": [["Ba", "4i", 0.3267, 0, 0.287], ["Ca", "2a", 0, 0, 0], ["P", "4i", 0.3517, 0, 0.7916], ["O", "4i", 0.2373, 0, 0.6348], ["O", "4i", 0.4473, 0, 0.6856], ["O", "8j", 0.141, 0.2702, 0.0716]], "relaxed_in": "r²SCAN", "starting_structure": "a calculated one, made by putting other elements into a structure from the Materials Project or the Crystallography Open Database and relaxing it with the learned potential PET-OMat"}, "values": {"bulk_modulus_GPa": null, "shear_modulus_GPa": null, "young_modulus_GPa": null, "poisson_ratio": null, "elastically_stable": false, "elastic_constants_GPa": {"C11": 90.8, "C12": 48.6, "C13": 41.9, "C22": 110, "C23": 24.0, "C33": 101, "C44": -8.2, "C55": 25.3, "C66": 19.0, "C15": 2.0, "C25": 1.1, "C35": -12.2, "C46": -10.3}, "density_g_per_cm3": 3.76}, "ground_state": {"method": "r²SCAN", "program": "dft", "energy_above_hull_meV_per_atom": 60, "magnetic_order": "none"}, "notes_on_the_results": {"notes": ["The crystal is mechanically unstable, and has no moduli: a strain in the proportions ε₄ = 1, ε₆ = 0.3 lowers its energy."]}, "run_times": {"this_property": ["r²SCAN relaxation in a fixed cell for the elastic constants, 9 runs (13 atoms, 96 k-points): from 18 s (5 steps) to 79 s (6 steps) on 4 vCPUs, summing to 6.0 min."]}}